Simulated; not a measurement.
{"material": "amorphous Ba₀.₆Ga₀.₄O₁.₂ on 4H-SiC", "family": "amorphous insulators on GaN and silicon carbide", "design": {"channel": "4H-SiC", "host": "Ba", "guest": "Ga", "share": 0.4, "nitrogen": 0}, "what": "one periodic stack of amorphous Ba₀.₆Ga₀.₄O₁.₂ and 4H-SiC(0001), with two interfaces", "formula": "Ba27Ga18C120H24O66Si120", "method": "Quenched from the melt with the learned potential PET-MAD, and partly relaxed in r²SCAN with the channel's inner planes held. The barriers use this stack's line-up, HSE06 edges for the channel, and dielectric-dependent PBE0 edges for the vibrating glass. The channel is two mirrored halves, whose backs are capped with hydrogen and face each other across a gap.", "check_against_measurements": {"summary": "Barriers for holes were compared with 18 photoemission values from three groups, mostly of simple oxides on GaN. A change of insulator within one group's values was 0.63 eV off, against 1.03 eV for predicting no change, but among the metal oxides alone it was hardly better than predicting no change. Barriers for electrons failed the same check (1.6 eV off, no better than no change), and oxynitrides, the interface's own dipole and the other properties are unchecked.", "properties": {"barrier for holes": {"bar": "missed, with an error in a change of 0.63 eV, where 0.5 was allowed and predicting no change gives 1.03", "least_change_taken_as_resolved": "0.65 eV"}}, "failed": {"barrier for electrons": "an error in a change of 1.63 eV, against a bar of 0.50 and 1.60 for predicting no change"}}, "known_limit": "Against 12 measured cases on GaN and SiC, ten of this method's conduction edges were within about 0.8 eV, as often high as low. MgO's was about 3 eV too low, and that of an oxide of Al and Ti 1.5 eV too high. So a change in the barrier for electrons between insulators was no better than predicting none.", "caveats": ["By our own rule, a cell is partly crystallised if its cations' strongest Bragg peak is over half a perfect crystal's. Glassy ones have 0.15 to 0.4 of it, and some lie between.", "The hybrid's gaps of these glasses can miss those of real films by about 2 eV either way. Silica's is 9.9 eV against a measured 8.9 (Afanas'ev and Stesmans, 2000), and MgO's barriers on GaN are 2.3 eV for holes and 0.1 for electrons, against a measured 1.2 and 2.8 (Supardan and colleagues, 2019)."], "quench_ps": 13.8, "partly_crystallised": false, "strongest_bragg_peak_of_the_cations": 0.223, "barriers_ev": {"electrons": 0.633, "holes": 1.106}, "r2scan_gap_at_one_k_point_ev": 1.844, "largest_force_left_ev_angstrom": 0.138, "structure_from_learned_potential": {"lattice_angstrom": [[9.228, 5.328, 0.0], [-9.228, 5.328, 0.0], [0.0, 0.0, 50.55]], "sites_fractional": [["Si", 0.9998, 0.5034, 0.5431], ["Si", 0.1631, 0.833, 0.5432], ["Si", 0.9992, 0.9997, 0.5423], ["Si", 0.1671, 0.3344, 0.541], ["Si", 0.3329, 0.672, 0.5432], ["Si", 0.3302, 0.1661, 0.5428], ["Si", 0.4999, 0.5008, 0.5348], ["Si", 0.6619, 0.8315, 0.5444], ["Si", 0.5054, 0.0067, 0.5427], ["Si", 0.6717, 0.3343, 0.5418], ["Si", 0.8367, 0.6679, 0.5426], ["Si", 0.8363, 0.1666, 0.5412], ["C", 0.1667, 0.6681, 0.53], ["C", 0.3338, 0.0011, 0.5309], ["C", 0.1663, 0.1671, 0.5291], ["C", 0.3341, 0.5041, 0.5295], ["C", 0.5002, 0.8359, 0.5305], ["C", 0.5003, 0.3324, 0.5303], ["C", 0.668, 0.6684, 0.5303], ["C", 0.8303, 0.9955, 0.5303], ["C", 0.6697, 0.169, 0.5288], ["C", 0.834, 0.5016, 0.5294], ["C", 0.9993, 0.8343, 0.5295], ["C", 0.0018, 0.3369, 0.5297], ["Si", 0.1666, 0.6672, 0.4927], ["Si", 0.3328, 0.9996, 0.493], ["Si", 0.166, 0.1658, 0.4922], ["Si", 0.3327, 0.501, 0.4916], ["Si", 0.5002, 0.8344, 0.4929], ["Si", 0.4999, 0.3322, 0.4918], ["Si", 0.668, 0.6682, 0.4919], ["Si", 0.8322, 0.9987, 0.4927], ["Si", 0.6673, 0.1669, 0.4921], ["Si", 0.8342, 0.5003, 0.4924], ["Si", 0.0002, 0.8335, 0.4925], ["Si", 0.9999, 0.3341, 0.4924], ["C", 0.1667, 0.5, 0.48], ["C", 0.3333, 0.8333, 0.48], ["C", 0.1667, 1.0, 0.48], ["C", 0.3333, 0.3333, 0.48], ["C", 0.5, 0.6667, 0.48], ["C", 0.5, 0.1667, 0.48], ["C", 0.6667, 0.5, 0.48], ["C", 0.8333, 0.8333, 0.48], ["C", 0.6667, 1.0, 0.48], ["C", 0.8333, 0.3333, 0.48], ["C", 0.0, 0.6667, 0.48], ["C", 0.0, 0.1667, 0.48], ["Si", 0.1667, 0.5, 0.4425], ["Si", 0.3333, 0.8333, 0.4425], ["Si", 0.1667, 1.0, 0.4425], ["Si", 0.3333, 0.3333, 0.4425], ["Si", 0.5, 0.6667, 0.4425], ["Si", 0.5, 0.1667, 0.4425], ["Si", 0.6667, 0.5, 0.4425], ["Si", 0.8333, 0.8333, 0.4425], ["Si", 0.6667, 1.0, 0.4425], ["Si", 0.8333, 0.3333, 0.4425], ["Si", 0.0, 0.6667, 0.4425], ["Si", 0.0, 0.1667, 0.4425], ["C", 0.1667, 0.6667, 0.43], ["C", 0.3333, 0.0, 0.43], ["C", 0.1667, 0.1667, 0.43], ["C", 0.3333, 0.5, 0.43], ["C", 0.5, 0.8333, 0.43], ["C", 0.5, 0.3333, 0.43], ["C", 0.6667, 0.6667, 0.43], ["C", 0.8333, 0.0, 0.43], ["C", 0.6667, 0.1667, 0.43], ["C", 0.8333, 0.5, 0.43], ["C", 0.0, 0.8333, 0.43], ["C", 0.0, 0.3333, 0.43], ["Si", 0.1667, 0.6667, 0.3927], ["Si", 0.3333, 0.0, 0.3927], ["Si", 0.1667, 0.1667, 0.3927], ["Si", 0.3333, 0.5, 0.3927], ["Si", 0.5, 0.8333, 0.3927], ["Si", 0.5, 0.3333, 0.3927], ["Si", 0.6667, 0.6667, 0.3927], ["Si", 0.8333, 0.0, 0.3927], ["Si", 0.6667, 0.1667, 0.3927], ["Si", 0.8333, 0.5, 0.3927], ["Si", 0.0, 0.8333, 0.3927], ["Si", 0.0, 0.3333, 0.3927], ["C", 1.0, 0.5, 0.3804], ["C", 0.1667, 0.8333, 0.3804], ["C", 0.0, 0.0, 0.3804], ["C", 0.1667, 0.3333, 0.3804], ["C", 0.3333, 0.6667, 0.3804], ["C", 0.3333, 0.1667, 0.3804], ["C", 0.5, 0.5, 0.3804], ["C", 0.6667, 0.8333, 0.3804], ["C", 0.5, 1.0, 0.3804], ["C", 0.6667, 0.3333, 0.3804], ["C", 0.8333, 0.6667, 0.3804], ["C", 0.8333, 0.1667, 0.3804], ["Si", 1.0, 0.5, 0.3429], ["Si", 0.1667, 0.8333, 0.3429], ["Si", 0.0, 0.0, 0.3429], ["Si", 0.1667, 0.3333, 0.3429], ["Si", 0.3333, 0.6667, 0.3429], ["Si", 0.3333, 0.1667, 0.3429], ["Si", 0.5, 0.5, 0.3429], ["Si", 0.6667, 0.8333, 0.3429], ["Si", 0.5, 1.0, 0.3429], ["Si", 0.6667, 0.3333, 0.3429], ["Si", 0.8333, 0.6667, 0.3429], ["Si", 0.8333, 0.1667, 0.3429], ["C", 0.1667, 0.6667, 0.3304], ["C", 0.3333, 0.0, 0.3304], ["C", 0.1667, 0.1667, 0.3304], ["C", 0.3333, 0.5, 0.3304], ["C", 0.5, 0.8333, 0.3304], ["C", 0.5, 0.3333, 0.3304], ["C", 0.6667, 0.6667, 0.3304], ["C", 0.8333, 0.0, 0.3304], ["C", 0.6667, 0.1667, 0.3304], ["C", 0.8333, 0.5, 0.3304], ["C", 0.0, 0.8333, 0.3304], ["C", 0.0, 0.3333, 0.3304], ["H", 0.1667, 0.6667, 0.3092], ["H", 0.3333, 0.0, 0.3092], ["H", 0.1667, 0.1667, 0.3092], ["H", 0.3333, 0.5, 0.3092], ["H", 0.5, 0.8333, 0.3092], ["H", 0.5, 0.3333, 0.3092], ["H", 0.6667, 0.6667, 0.3092], ["H", 0.8333, 0.0, 0.3092], ["H", 0.6667, 0.1667, 0.3092], ["H", 0.8333, 0.5, 0.3092], ["H", 0.0, 0.8333, 0.3092], ["H", 0.0, 0.3333, 0.3092], ["Si", 0.0008, 0.4992, 0.0008], ["Si", 0.1708, 0.838, 0.0], ["Si", 0.9985, 0.0009, 0.0002], ["Si", 0.1681, 0.3341, 0.9992], ["Si", 0.3331, 0.6666, 0.0001], ["Si", 0.3327, 0.1685, 0.0008], ["Si", 0.5019, 0.5013, 0.9998], ["Si", 0.6672, 0.8354, 0.9995], ["Si", 0.5017, 0.0022, 0.0001], ["Si", 0.6673, 0.3344, 0.9996], ["Si", 0.837, 0.668, 0.9991], ["Si", 0.8336, 0.1706, 0.0018], ["C", 0.1673, 0.6687, 0.0124], ["C", 0.3351, 0.0022, 0.0126], ["C", 0.1656, 0.1672, 0.0122], ["C", 0.3343, 0.5003, 0.0124], ["C", 0.5005, 0.8344, 0.0118], ["C", 0.5014, 0.335, 0.0123], ["C", 0.6699, 0.669, 0.0113], ["C", 0.8324, 0.001, 0.0128], ["C", 0.6663, 0.169, 0.013], ["C", 0.8334, 0.5005, 0.0121], ["C", 0.0016, 0.835, 0.012], ["C", 0.003, 0.335, 0.0127], ["Si", 0.1668, 0.6671, 0.0498], ["Si", 0.3335, 0.0002, 0.0499], ["Si", 0.1664, 0.1669, 0.0498], ["Si", 0.3333, 0.4998, 0.0497], ["Si", 0.5002, 0.8336, 0.0496], ["Si", 0.5004, 0.3337, 0.0498], ["Si", 0.6674, 0.6671, 0.0494], ["Si", 0.8329, 0.9998, 0.05], ["Si", 0.6662, 0.1671, 0.0501], ["Si", 0.833, 0.5, 0.0497], ["Si", 0.0002, 0.8334, 0.0496], ["Si", 0.001, 0.3339, 0.05], ["C", 0.1667, 0.5, 0.0622], ["C", 0.3333, 0.8333, 0.0622], ["C", 0.1667, 1.0, 0.0622], ["C", 0.3333, 0.3333, 0.0622], ["C", 0.5, 0.6667, 0.0622], ["C", 0.5, 0.1667, 0.0622], ["C", 0.6667, 0.5, 0.0622], ["C", 0.8333, 0.8333, 0.0622], ["C", 0.6667, 1.0, 0.0622], ["C", 0.8333, 0.3333, 0.0622], ["C", 0.0, 0.6667, 0.0622], ["C", 0.0, 0.1667, 0.0622], ["Si", 0.1667, 0.5, 0.0996], ["Si", 0.3333, 0.8333, 0.0996], ["Si", 0.1667, 1.0, 0.0996], ["Si", 0.3333, 0.3333, 0.0996], ["Si", 0.5, 0.6667, 0.0996], ["Si", 0.5, 0.1667, 0.0996], ["Si", 0.6667, 0.5, 0.0996], ["Si", 0.8333, 0.8333, 0.0996], ["Si", 0.6667, 1.0, 0.0996], ["Si", 0.8333, 0.3333, 0.0996], ["Si", 0.0, 0.6667, 0.0996], ["Si", 0.0, 0.1667, 0.0996], ["C", 0.1667, 0.6667, 0.1121], ["C", 0.3333, 0.0, 0.1121], ["C", 0.1667, 0.1667, 0.1121], ["C", 0.3333, 0.5, 0.1121], ["C", 0.5, 0.8333, 0.1121], ["C", 0.5, 0.3333, 0.1121], ["C", 0.6667, 0.6667, 0.1121], ["C", 0.8333, 0.0, 0.1121], ["C", 0.6667, 0.1667, 0.1121], ["C", 0.8333, 0.5, 0.1121], ["C", 0.0, 0.8333, 0.1121], ["C", 0.0, 0.3333, 0.1121], ["Si", 0.1667, 0.6667, 0.1494], ["Si", 0.3333, 0.0, 0.1494], ["Si", 0.1667, 0.1667, 0.1494], ["Si", 0.3333, 0.5, 0.1494], ["Si", 0.5, 0.8333, 0.1494], ["Si", 0.5, 0.3333, 0.1494], ["Si", 0.6667, 0.6667, 0.1494], ["Si", 0.8333, 0.0, 0.1494], ["Si", 0.6667, 0.1667, 0.1494], ["Si", 0.8333, 0.5, 0.1494], ["Si", 0.0, 0.8333, 0.1494], ["Si", 0.0, 0.3333, 0.1494], ["C", 1.0, 0.5, 0.1618], ["C", 0.1667, 0.8333, 0.1618], ["C", 0.0, 0.0, 0.1618], ["C", 0.1667, 0.3333, 0.1618], ["C", 0.3333, 0.6667, 0.1618], ["C", 0.3333, 0.1667, 0.1618], ["C", 0.5, 0.5, 0.1618], ["C", 0.6667, 0.8333, 0.1618], ["C", 0.5, 1.0, 0.1618], ["C", 0.6667, 0.3333, 0.1618], ["C", 0.8333, 0.6667, 0.1618], ["C", 0.8333, 0.1667, 0.1618], ["Si", 1.0, 0.5, 0.1992], ["Si", 0.1667, 0.8333, 0.1992], ["Si", 0.0, 0.0, 0.1992], ["Si", 0.1667, 0.3333, 0.1992], ["Si", 0.3333, 0.6667, 0.1992], ["Si", 0.3333, 0.1667, 0.1992], ["Si", 0.5, 0.5, 0.1992], ["Si", 0.6667, 0.8333, 0.1992], ["Si", 0.5, 1.0, 0.1992], ["Si", 0.6667, 0.3333, 0.1992], ["Si", 0.8333, 0.6667, 0.1992], ["Si", 0.8333, 0.1667, 0.1992], ["C", 0.1667, 0.6667, 0.2117], ["C", 0.3333, 0.0, 0.2117], ["C", 0.1667, 0.1667, 0.2117], ["C", 0.3333, 0.5, 0.2117], ["C", 0.5, 0.8333, 0.2117], ["C", 0.5, 0.3333, 0.2117], ["C", 0.6667, 0.6667, 0.2117], ["C", 0.8333, 0.0, 0.2117], ["C", 0.6667, 0.1667, 0.2117], ["C", 0.8333, 0.5, 0.2117], ["C", 0.0, 0.8333, 0.2117], ["C", 0.0, 0.3333, 0.2117], ["H", 0.1667, 0.6667, 0.2329], ["H", 0.3333, 0.0, 0.2329], ["H", 0.1667, 0.1667, 0.2329], ["H", 0.3333, 0.5, 0.2329], ["H", 0.5, 0.8333, 0.2329], ["H", 0.5, 0.3333, 0.2329], ["H", 0.6667, 0.6667, 0.2329], ["H", 0.8333, 0.0, 0.2329], ["H", 0.6667, 0.1667, 0.2329], ["H", 0.8333, 0.5, 0.2329], ["H", 0.0, 0.8333, 0.2329], ["H", 0.0, 0.3333, 0.2329], ["O", 0.3587, 0.5032, 0.6993], ["O", 0.134, 0.7115, 0.6231], ["Ba", 0.0272, 0.6796, 0.72], ["Ba", 0.3411, 0.9842, 0.6126], ["O", 0.2931, 0.3709, 0.7731], ["Ba", 0.4804, 0.3388, 0.8827], ["O", 0.1779, 0.3394, 0.9665], ["Ga", 0.7818, 0.9669, 0.8116], ["O", 0.9353, 0.3224, 0.8517], ["O", 0.8423, 0.0603, 0.9194], ["Ga", 0.9504, 0.9231, 0.6856], ["Ba", 0.315, 0.3099, 0.6589], ["O", 0.7547, 0.12, 0.8028], ["O", 0.8384, 0.1662, 0.5731], ["O", 0.4085, 0.7418, 0.8215], ["O", 0.2079, 0.2421, 0.8874], ["O", 0.6447, 0.8079, 0.5766], ["O", 0.0299, 0.3946, 0.7939], ["O", 0.0995, 0.1165, 0.6889], ["Ba", 0.7436, 0.335, 0.7821], ["O", 0.5133, 0.2895, 0.7006], ["O", 0.3947, 0.5582, 0.9193], ["O", 0.5019, 0.0113, 0.9676], ["O", 0.2247, 0.9062, 0.8034], ["O", 0.8334, 0.1741, 0.9696], ["Ba", 0.0137, 0.3197, 0.6999], ["O", 0.7793, 0.8391, 0.788], ["Ba", 0.0803, 0.9995, 0.7819], ["Ba", 0.3908, 0.9681, 0.8465], ["Ga", 0.1269, 0.374, 0.765], ["O", 0.8572, 0.5984, 0.6258], ["O", 0.3352, 0.168, 0.9685], ["O", 0.0571, 0.8317, 0.6727], ["Ba", 0.3793, 0.9039, 0.7644], ["O", 0.7702, 0.4558, 0.7354], ["O", 0.7388, 0.1881, 0.7025], ["O", 0.0621, 0.6398, 0.9206], ["Ba", 0.5998, 0.4833, 0.6049], ["Ba", 0.9433, 0.0719, 0.8741], ["Ga", 0.492, 0.1678, 0.953], ["O", 0.4748, 0.2499, 0.6348], ["Ga", 0.1642, 0.1758, 0.5896], ["Ga", 0.94, 0.2496, 0.8183], ["O", 0.868, 0.8274, 0.7177], ["Ba", 0.7991, 0.6924, 0.8461], ["Ba", 0.1618, 0.0754, 0.9276], ["O", 0.8141, 0.4922, 0.8836], ["O", 0.5181, 0.5766, 0.8553], ["Ba", 0.494, 0.6057, 0.7917], ["Ga", 0.3435, 0.6278, 0.7236], ["Ba", 0.713, 0.3211, 0.6588], ["Ga", 0.9884, 0.6775, 0.8902], ["Ga", 0.0062, 0.6694, 0.6516], ["Ga", 0.6968, 0.1851, 0.5907], ["Ba", 0.636, 0.5847, 0.717], ["Ba", 0.2417, 0.4973, 0.878], ["Ba", 0.1251, 0.4575, 0.6125], ["O", 0.1472, 0.8267, 0.575], ["Ba", 0.6858, 0.6832, 0.9283], ["O", 0.3316, 0.6585, 0.9677], ["Ba", 0.8425, 0.3249, 0.9287], ["O", 0.9858, 0.0025, 0.9677], ["O", 0.0134, 0.2053, 0.7465], ["O", 0.4324, 0.5834, 0.6222], ["Ga", 0.6479, 0.268, 0.7217], ["O", 0.4538, 0.1394, 0.9184], ["O", 0.5259, 0.0275, 0.5747], ["O", 0.5201, 0.8861, 0.6233], ["O", 0.918, 0.8037, 0.8954], ["Ga", 0.8331, 0.0204, 0.9536], ["O", 0.5085, 0.7094, 0.7449], ["Ba", 0.3879, 0.83, 0.9261], ["O", 0.1804, 0.339, 0.5728], ["O", 0.7125, 0.886, 0.8443], ["Ga", 0.7872, 0.3749, 0.8527], ["O", 0.838, 0.6663, 0.5745], ["O", 0.1708, 0.837, 0.9671], ["O", 0.3426, 0.7812, 0.7065], ["O", 0.982, 0.1013, 0.8211], ["O", 0.6602, 0.3247, 0.9667], ["O", 0.3311, 0.6688, 0.5752], ["O", 0.7741, 0.2078, 0.6227], ["O", 0.8266, 0.4979, 0.8238], ["Ga", 0.48, 0.7414, 0.6002], ["O", 0.9966, 0.5145, 0.5752], ["Ba", 0.282, 0.2305, 0.7312], ["Ba", 0.7597, 0.9812, 0.7393], ["O", 0.5594, 0.1467, 0.7501], ["O", 0.5005, 0.5056, 0.9674], ["O", 0.7877, 0.8814, 0.666], ["O", 0.4431, 0.7997, 0.8788], ["O", 0.3255, 0.1749, 0.5752], ["Ba", 0.8344, 0.9944, 0.6185], ["Ba", 0.3247, 0.9935, 0.6933], ["Ba", 0.5129, 0.7655, 0.666], ["O", 0.9864, 0.5258, 0.6742], ["O", 0.8518, 0.6672, 0.9661], ["O", 0.5971, 0.2342, 0.8529], ["O", 0.6706, 0.3273, 0.5739], ["O", 0.0087, 0.0128, 0.5745], ["Ba", 0.1187, 0.6448, 0.8179], ["O", 0.1188, 0.7289, 0.8638], ["Ga", 0.0198, 0.6687, 0.9539], ["O", 0.212, 0.9591, 0.7385], ["Ga", 0.9906, 0.6678, 0.5954], ["Ga", 0.5192, 0.7515, 0.8512], ["Ga", 0.3365, 0.5001, 0.9525], ["O", 0.166, 0.5323, 0.7424], ["O", 0.677, 0.848, 0.9666], ["O", 0.1217, 0.1957, 0.6227], ["O", 0.9964, 0.4989, 0.9684]]}, "structure_after_r2scan": {"lattice_angstrom": [[9.228, 5.328, 0.0], [-9.228, 5.328, 0.0], [0.0, 0.0, 50.55]], "sites_fractional": [["Si", 0.9997, 0.5012, 0.5432], ["Si", 0.1616, 0.8304, 0.5434], ["Si", 0.9993, 0.999, 0.5426], ["Si", 0.1667, 0.3332, 0.5414], ["Si", 0.3326, 0.671, 0.5433], ["Si", 0.3297, 0.165, 0.543], ["Si", 0.4994, 0.5002, 0.5345], ["Si", 0.6617, 0.8307, 0.5443], ["Si", 0.505, 0.0045, 0.5427], ["Si", 0.6724, 0.3325, 0.5417], ["Si", 0.8358, 0.6663, 0.5427], ["Si", 0.8364, 0.1652, 0.5414], ["C", 0.1663, 0.6666, 0.5301], ["C", 0.3331, 0.9997, 0.5312], ["C", 0.1663, 0.1664, 0.5293], ["C", 0.3332, 0.5028, 0.5296], ["C", 0.4998, 0.8345, 0.5304], ["C", 0.5005, 0.3318, 0.5305], ["C", 0.6677, 0.6675, 0.5303], ["C", 0.8307, 0.9949, 0.5303], ["C", 0.6695, 0.1671, 0.5288], ["C", 0.8341, 0.5005, 0.5295], ["C", 0.9987, 0.8333, 0.5297], ["C", 0.0016, 0.3353, 0.5298], ["Si", 0.1666, 0.667, 0.4929], ["Si", 0.3325, 0.9992, 0.4932], ["Si", 0.1658, 0.1655, 0.4924], ["Si", 0.3325, 0.5008, 0.4916], ["Si", 0.5, 0.8342, 0.4929], ["Si", 0.5, 0.3323, 0.4918], ["Si", 0.6679, 0.6679, 0.4919], ["Si", 0.8322, 0.9985, 0.4929], ["Si", 0.6676, 0.1666, 0.4922], ["Si", 0.8344, 0.5001, 0.4925], ["Si", 0.0, 0.8332, 0.4927], ["Si", 0.9999, 0.3338, 0.4926], ["C", 0.1667, 0.5, 0.48], ["C", 0.3333, 0.8333, 0.48], ["C", 0.1667, 1.0, 0.48], ["C", 0.3333, 0.3333, 0.48], ["C", 0.5, 0.6667, 0.48], ["C", 0.5, 0.1667, 0.48], ["C", 0.6667, 0.5, 0.48], ["C", 0.8333, 0.8333, 0.48], ["C", 0.6667, 1.0, 0.48], ["C", 0.8333, 0.3333, 0.48], ["C", 0.0, 0.6667, 0.48], ["C", 0.0, 0.1667, 0.48], ["Si", 0.1667, 0.5, 0.4425], ["Si", 0.3333, 0.8333, 0.4425], ["Si", 0.1667, 1.0, 0.4425], ["Si", 0.3333, 0.3333, 0.4425], ["Si", 0.5, 0.6667, 0.4425], ["Si", 0.5, 0.1667, 0.4425], ["Si", 0.6667, 0.5, 0.4425], ["Si", 0.8333, 0.8333, 0.4425], ["Si", 0.6667, 1.0, 0.4425], ["Si", 0.8333, 0.3333, 0.4425], ["Si", 0.0, 0.6667, 0.4425], ["Si", 0.0, 0.1667, 0.4425], ["C", 0.1667, 0.6667, 0.43], ["C", 0.3333, 0.0, 0.43], ["C", 0.1667, 0.1667, 0.43], ["C", 0.3333, 0.5, 0.43], ["C", 0.5, 0.8333, 0.43], ["C", 0.5, 0.3333, 0.43], ["C", 0.6667, 0.6667, 0.43], ["C", 0.8333, 0.0, 0.43], ["C", 0.6667, 0.1667, 0.43], ["C", 0.8333, 0.5, 0.43], ["C", 0.0, 0.8333, 0.43], ["C", 0.0, 0.3333, 0.43], ["Si", 0.1667, 0.6667, 0.3927], ["Si", 0.3333, 0.0, 0.3927], ["Si", 0.1667, 0.1667, 0.3927], ["Si", 0.3333, 0.5, 0.3927], ["Si", 0.5, 0.8333, 0.3927], ["Si", 0.5, 0.3333, 0.3927], ["Si", 0.6667, 0.6667, 0.3927], ["Si", 0.8333, 0.0, 0.3927], ["Si", 0.6667, 0.1667, 0.3927], ["Si", 0.8333, 0.5, 0.3927], ["Si", 0.0, 0.8333, 0.3927], ["Si", 0.0, 0.3333, 0.3927], ["C", 1.0, 0.5, 0.3804], ["C", 0.1667, 0.8333, 0.3804], ["C", 0.0, 0.0, 0.3804], ["C", 0.1667, 0.3333, 0.3804], ["C", 0.3333, 0.6667, 0.3804], ["C", 0.3333, 0.1667, 0.3804], ["C", 0.5, 0.5, 0.3804], ["C", 0.6667, 0.8333, 0.3804], ["C", 0.5, 1.0, 0.3804], ["C", 0.6667, 0.3333, 0.3804], ["C", 0.8333, 0.6667, 0.3804], ["C", 0.8333, 0.1667, 0.3804], ["Si", 1.0, 0.5, 0.3429], ["Si", 0.1667, 0.8333, 0.3429], ["Si", 0.0, 0.0, 0.3429], ["Si", 0.1667, 0.3333, 0.3429], ["Si", 0.3333, 0.6667, 0.3429], ["Si", 0.3333, 0.1667, 0.3429], ["Si", 0.5, 0.5, 0.3429], ["Si", 0.6667, 0.8333, 0.3429], ["Si", 0.5, 1.0, 0.3429], ["Si", 0.6667, 0.3333, 0.3429], ["Si", 0.8333, 0.6667, 0.3429], ["Si", 0.8333, 0.1667, 0.3429], ["C", 0.1667, 0.6667, 0.3304], ["C", 0.3333, 0.0, 0.3304], ["C", 0.1667, 0.1667, 0.3304], ["C", 0.3333, 0.5, 0.3304], ["C", 0.5, 0.8333, 0.3304], ["C", 0.5, 0.3333, 0.3304], ["C", 0.6667, 0.6667, 0.3304], ["C", 0.8333, 0.0, 0.3304], ["C", 0.6667, 0.1667, 0.3304], ["C", 0.8333, 0.5, 0.3304], ["C", 0.0, 0.8333, 0.3304], ["C", 0.0, 0.3333, 0.3304], ["H", 0.1667, 0.6667, 0.3092], ["H", 0.3333, 0.0, 0.3092], ["H", 0.1667, 0.1667, 0.3092], ["H", 0.3333, 0.5, 0.3092], ["H", 0.5, 0.8333, 0.3092], ["H", 0.5, 0.3333, 0.3092], ["H", 0.6667, 0.6667, 0.3092], ["H", 0.8333, 0.0, 0.3092], ["H", 0.6667, 0.1667, 0.3092], ["H", 0.8333, 0.5, 0.3092], ["H", 0.0, 0.8333, 0.3092], ["H", 0.0, 0.3333, 0.3092], ["Si", 0.999, 0.4978, 0.0005], ["Si", 0.1679, 0.8343, 0.9998], ["Si", 0.999, 0.9993, 0.0002], ["Si", 0.1652, 0.3318, 0.0002], ["Si", 0.3323, 0.6661, 0.9998], ["Si", 0.3324, 0.1671, 0.0011], ["Si", 0.5002, 0.4996, 0.0002], ["Si", 0.6673, 0.8342, 0.9991], ["Si", 0.4998, 0.0001, 0.9997], ["Si", 0.666, 0.3325, 0.9995], ["Si", 0.8336, 0.6662, 0.9992], ["Si", 0.8318, 0.1672, 0.0013], ["C", 0.1666, 0.6666, 0.0123], ["C", 0.3332, 0.9996, 0.0125], ["C", 0.1652, 0.1658, 0.0125], ["C", 0.3327, 0.4995, 0.0125], ["C", 0.5001, 0.8331, 0.0115], ["C", 0.5008, 0.334, 0.0125], ["C", 0.6678, 0.6676, 0.0115], ["C", 0.8323, 0.9994, 0.0127], ["C", 0.6652, 0.1667, 0.0127], ["C", 0.832, 0.4993, 0.0121], ["C", 1.0, 0.8329, 0.012], ["C", 0.9999, 0.3329, 0.0127], ["Si", 0.1667, 0.6667, 0.0496], ["Si", 0.3331, 0.9995, 0.0498], ["Si", 0.1662, 0.1665, 0.0498], ["Si", 0.333, 0.4998, 0.0497], ["Si", 0.5001, 0.8334, 0.0494], ["Si", 0.5005, 0.3336, 0.0498], ["Si", 0.6672, 0.667, 0.0494], ["Si", 0.8328, 0.9994, 0.0498], ["Si", 0.666, 0.1666, 0.0498], ["Si", 0.8326, 0.4997, 0.0496], ["Si", 0.9999, 0.833, 0.0495], ["Si", 0.0003, 0.3334, 0.0499], ["C", 0.1667, 0.5, 0.0622], ["C", 0.3333, 0.8333, 0.0622], ["C", 0.1667, 1.0, 0.0622], ["C", 0.3333, 0.3333, 0.0622], ["C", 0.5, 0.6667, 0.0622], ["C", 0.5, 0.1667, 0.0622], ["C", 0.6667, 0.5, 0.0622], ["C", 0.8333, 0.8333, 0.0622], ["C", 0.6667, 1.0, 0.0622], ["C", 0.8333, 0.3333, 0.0622], ["C", 0.0, 0.6667, 0.0622], ["C", 0.0, 0.1667, 0.0622], ["Si", 0.1667, 0.5, 0.0996], ["Si", 0.3333, 0.8333, 0.0996], ["Si", 0.1667, 1.0, 0.0996], ["Si", 0.3333, 0.3333, 0.0996], ["Si", 0.5, 0.6667, 0.0996], ["Si", 0.5, 0.1667, 0.0996], ["Si", 0.6667, 0.5, 0.0996], ["Si", 0.8333, 0.8333, 0.0996], ["Si", 0.6667, 1.0, 0.0996], ["Si", 0.8333, 0.3333, 0.0996], ["Si", 0.0, 0.6667, 0.0996], ["Si", 0.0, 0.1667, 0.0996], ["C", 0.1667, 0.6667, 0.1121], ["C", 0.3333, 0.0, 0.1121], ["C", 0.1667, 0.1667, 0.1121], ["C", 0.3333, 0.5, 0.1121], ["C", 0.5, 0.8333, 0.1121], ["C", 0.5, 0.3333, 0.1121], ["C", 0.6667, 0.6667, 0.1121], ["C", 0.8333, 0.0, 0.1121], ["C", 0.6667, 0.1667, 0.1121], ["C", 0.8333, 0.5, 0.1121], ["C", 0.0, 0.8333, 0.1121], ["C", 0.0, 0.3333, 0.1121], ["Si", 0.1667, 0.6667, 0.1494], ["Si", 0.3333, 0.0, 0.1494], ["Si", 0.1667, 0.1667, 0.1494], ["Si", 0.3333, 0.5, 0.1494], ["Si", 0.5, 0.8333, 0.1494], ["Si", 0.5, 0.3333, 0.1494], ["Si", 0.6667, 0.6667, 0.1494], ["Si", 0.8333, 0.0, 0.1494], ["Si", 0.6667, 0.1667, 0.1494], ["Si", 0.8333, 0.5, 0.1494], ["Si", 0.0, 0.8333, 0.1494], ["Si", 0.0, 0.3333, 0.1494], ["C", 1.0, 0.5, 0.1618], ["C", 0.1667, 0.8333, 0.1618], ["C", 0.0, 0.0, 0.1618], ["C", 0.1667, 0.3333, 0.1618], ["C", 0.3333, 0.6667, 0.1618], ["C", 0.3333, 0.1667, 0.1618], ["C", 0.5, 0.5, 0.1618], ["C", 0.6667, 0.8333, 0.1618], ["C", 0.5, 1.0, 0.1618], ["C", 0.6667, 0.3333, 0.1618], ["C", 0.8333, 0.6667, 0.1618], ["C", 0.8333, 0.1667, 0.1618], ["Si", 1.0, 0.5, 0.1992], ["Si", 0.1667, 0.8333, 0.1992], ["Si", 0.0, 0.0, 0.1992], ["Si", 0.1667, 0.3333, 0.1992], ["Si", 0.3333, 0.6667, 0.1992], ["Si", 0.3333, 0.1667, 0.1992], ["Si", 0.5, 0.5, 0.1992], ["Si", 0.6667, 0.8333, 0.1992], ["Si", 0.5, 1.0, 0.1992], ["Si", 0.6667, 0.3333, 0.1992], ["Si", 0.8333, 0.6667, 0.1992], ["Si", 0.8333, 0.1667, 0.1992], ["C", 0.1667, 0.6667, 0.2117], ["C", 0.3333, 0.0, 0.2117], ["C", 0.1667, 0.1667, 0.2117], ["C", 0.3333, 0.5, 0.2117], ["C", 0.5, 0.8333, 0.2117], ["C", 0.5, 0.3333, 0.2117], ["C", 0.6667, 0.6667, 0.2117], ["C", 0.8333, 0.0, 0.2117], ["C", 0.6667, 0.1667, 0.2117], ["C", 0.8333, 0.5, 0.2117], ["C", 0.0, 0.8333, 0.2117], ["C", 0.0, 0.3333, 0.2117], ["H", 0.1667, 0.6667, 0.2329], ["H", 0.3333, 0.0, 0.2329], ["H", 0.1667, 0.1667, 0.2329], ["H", 0.3333, 0.5, 0.2329], ["H", 0.5, 0.8333, 0.2329], ["H", 0.5, 0.3333, 0.2329], ["H", 0.6667, 0.6667, 0.2329], ["H", 0.8333, 0.0, 0.2329], ["H", 0.6667, 0.1667, 0.2329], ["H", 0.8333, 0.5, 0.2329], ["H", 0.0, 0.8333, 0.2329], ["H", 0.0, 0.3333, 0.2329], ["O", 0.3834, 0.4969, 0.6972], ["O", 0.1193, 0.7071, 0.6239], ["Ba", 0.9948, 0.6038, 0.718], ["Ba", 0.3382, 0.9726, 0.6111], ["O", 0.2822, 0.3413, 0.768], ["Ba", 0.4682, 0.3057, 0.8777], ["O", 0.1716, 0.3357, 0.9674], ["Ga", 0.7493, 0.9135, 0.8093], ["O", 0.9063, 0.2662, 0.8443], ["O", 0.8753, 0.0683, 0.9193], ["Ga", 0.9343, 0.8928, 0.6891], ["Ba", 0.3186, 0.291, 0.6614], ["O", 0.7349, 0.0634, 0.7937], ["O", 0.8387, 0.163, 0.5732], ["O", 0.3692, 0.7036, 0.8248], ["O", 0.196, 0.2159, 0.8801], ["O", 0.6454, 0.8074, 0.5765], ["O", 0.0127, 0.347, 0.7885], ["O", 0.1115, 0.071, 0.6899], ["Ba", 0.6808, 0.2721, 0.7854], ["O", 0.4933, 0.2515, 0.6994], ["O", 0.3588, 0.4917, 0.9189], ["O", 0.4966, 0.0066, 0.9671], ["O", 0.1711, 0.8392, 0.7989], ["O", 0.8307, 0.1652, 0.9691], ["Ba", 0.9819, 0.2395, 0.6937], ["O", 0.7299, 0.758, 0.791], ["Ba", 0.0064, 0.9016, 0.7728], ["Ba", 0.3383, 0.9173, 0.8439], ["Ga", 0.1072, 0.3254, 0.7591], ["O", 0.8376, 0.5664, 0.6248], ["O", 0.3366, 0.1686, 0.9689], ["O", 0.0002, 0.7661, 0.676], ["Ba", 0.3413, 0.8492, 0.7616], ["O", 0.7371, 0.409, 0.7393], ["O", 0.721, 0.1557, 0.7058], ["O", 0.036, 0.6298, 0.9198], ["Ba", 0.5832, 0.461, 0.6032], ["Ba", 0.9289, 0.034, 0.8711], ["Ga", 0.4895, 0.165, 0.9528], ["O", 0.47, 0.2353, 0.6335], ["Ga", 0.1639, 0.1751, 0.5901], ["Ga", 0.92, 0.195, 0.8113], ["O", 0.8327, 0.8002, 0.7203], ["Ba", 0.7709, 0.6566, 0.8409], ["Ba", 0.1773, 0.1541, 0.9298], ["O", 0.8051, 0.4306, 0.8819], ["O", 0.493, 0.5483, 0.8539], ["Ba", 0.4446, 0.5616, 0.7939], ["Ga", 0.3285, 0.5936, 0.7208], ["Ba", 0.6952, 0.2918, 0.6593], ["Ga", 0.9522, 0.6323, 0.8874], ["Ga", 0.9807, 0.6306, 0.6509], ["Ga", 0.6965, 0.1803, 0.5905], ["Ba", 0.6113, 0.5543, 0.726], ["Ba", 0.226, 0.4698, 0.8763], ["Ba", 0.1302, 0.4583, 0.6138], ["O", 0.1419, 0.8192, 0.5752], ["Ba", 0.6626, 0.6653, 0.9274], ["O", 0.333, 0.6595, 0.967], ["Ba", 0.8429, 0.3187, 0.9291], ["O", 0.9912, 0.0019, 0.9677], ["O", 0.9973, 0.1504, 0.7423], ["O", 0.4369, 0.5783, 0.6218], ["Ga", 0.6179, 0.23, 0.7224], ["O", 0.4487, 0.1373, 0.9183], ["O", 0.526, 0.0227, 0.5748], ["O", 0.5136, 0.8743, 0.6243], ["O", 0.8531, 0.733, 0.8898], ["Ga", 0.8376, 0.0144, 0.9532], ["O", 0.4698, 0.6808, 0.7474], ["Ba", 0.3538, 0.8298, 0.9256], ["O", 0.1804, 0.3381, 0.5733], ["O", 0.686, 0.8628, 0.8435], ["Ga", 0.7653, 0.3237, 0.8498], ["O", 0.8329, 0.6621, 0.5747], ["O", 0.1642, 0.8266, 0.967], ["O", 0.3326, 0.7492, 0.704], ["O", 0.9523, 0.0412, 0.8161], ["O", 0.6582, 0.3218, 0.9666], ["O", 0.331, 0.6678, 0.5755], ["O", 0.7671, 0.1929, 0.6228], ["O", 0.8003, 0.4558, 0.8224], ["Ga", 0.4812, 0.7361, 0.6], ["O", 0.9958, 0.5084, 0.5755], ["Ba", 0.2762, 0.1676, 0.7335], ["Ba", 0.7208, 0.9608, 0.739], ["O", 0.5033, 0.1068, 0.7494], ["O", 0.496, 0.5039, 0.9678], ["O", 0.8042, 0.921, 0.6693], ["O", 0.4272, 0.7718, 0.8815], ["O", 0.3261, 0.1751, 0.5755], ["Ba", 0.8342, 0.9904, 0.6178], ["Ba", 0.2798, 0.9365, 0.6889], ["Ba", 0.5234, 0.7525, 0.6663], ["O", 0.9775, 0.4811, 0.6701], ["O", 0.8417, 0.6643, 0.9661], ["O", 0.5714, 0.1893, 0.8464], ["O", 0.6715, 0.3223, 0.5738], ["O", 0.0096, 0.0123, 0.5748], ["Ba", 0.0789, 0.5864, 0.8161], ["O", 0.0888, 0.6929, 0.8619], ["Ga", 0.0058, 0.6641, 0.9536], ["O", 0.1647, 0.8799, 0.7347], ["Ga", 0.981, 0.6564, 0.5951], ["Ga", 0.4984, 0.7273, 0.8525], ["Ga", 0.3311, 0.4967, 0.9536], ["O", 0.1406, 0.4745, 0.7348], ["O", 0.6793, 0.845, 0.9661], ["O", 0.1231, 0.1947, 0.6235], ["O", 0.9941, 0.4986, 0.9681]]}, "definitions": "The barrier for holes is the channel's valence edge less the insulator's, and that for electrons is the insulator's conduction edge less the channel's. By our own rule, the glass's valence edge passes over one filled level for every 20 anions, which in oxides usually puts it 0.2 to 0.7 eV under the highest, and with nitrogen can put it further. Its conduction edge passes over up to as many empty levels that are spread over fewer than ten atoms.", "run_times": ["r²SCAN and HSE06 on the channel's crystal (8 atoms): 8 s on 16 vCPUs (Intel Xeon).", "melt, quench and vibrations of the glass with PET-MAD, 6 runs (99 atoms): 1,330 to 1,946 s each on 4 vCPUs (AMD EPYC).", "r²SCAN relaxation of the glass in the DFT code, 6 runs (99 atoms): 360 to 731 s each on 16 vCPUs (Intel Xeon).", "levels of the glass in the DFT code, once with HSE06 and twice with dielectric-dependent PBE0, 6 runs (99 atoms): 467 to 1,939 s each on 16 vCPUs (Intel Xeon).", "melt and quench of the insulator on the channel with PET-MAD, 10 runs (279 atoms): 958 to 2,612 s each on 16 vCPUs (AMD EPYC).", "r²SCAN relaxation of the stack in the DFT code, 10 runs (375 atoms): 363 to 871 s each on 16 vCPUs (Intel Xeon)."]}